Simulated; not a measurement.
{"step": "Mo(cyclo[CCHCHCHCHCH])* → Mo* + cyclo[CCHCHCHCHCH]*", "face": "tetragonal MoSi₂(110)", "about": "Part of a network of reactions for the thermal atomic layer deposition of MoSi2 on itself. The slab was cut from the crystal at rev-vdW-DF2's lattice (a = 3.215, c = 7.867 Å), and is 6.8 Å thick, with its lowest 50% of atoms held and Mo and Si outermost. In rev-vdW-DF2 its surface energy is 8% above that of the lowest face that was tried, (112), at chemical potentials midway between those of the film's equilibria with its two neighbouring solids. In rev-vdW-DF2's tests of this slab with Cl, CO and an adatom, a finer k-mesh than the energies' moved an energy of adsorption by up to 0.005 eV (0.2%), a wider cell (where the site was the same) by 0.007 eV (0.3%), and more held layers by 0.04 eV (2.1%), where the percentages are of those energies' mean size. The film is taken to be this form of the crystal, though it may grow in another, or be amorphous.", "method": "Plane-wave PAW DFT in our DFT code. rev-vdW-DF2 made the structures and vibrations, from starts that learned potentials proposed, and r²SCAN+rVV10, optB88-vdW and RPBE are single points on those structures. optB88-vdW is close kin to rev-vdW-DF2, so their agreement shows little, and RPBE has no dispersion, so it binds large fragments too weakly. A star marks what is adsorbed. Each fragment is alone in its cell on a clean face, where a film that grows is crowded and rough. Energies are electronic, with no zero-point energy unless they say so. The slab is Mo28Si56, with its lowest 42 atoms held, in a cell of 1.25 nm² by 27.5 Å, with a dipole correction. Its k-mesh is 2×2 shifted for structures and 3×3 for energies, which are extrapolated from a Gaussian smearing of 0.2 eV. Each energy had a search for lower electronic states. rev-vdW-DF2's also tested for a magnet, and the other methods have spin only where it found one. Wavenumbers are with the slab held still, so by the reduced mass the stretch of a bond to one of its atoms is too low, by up to about half where that atom is much the lighter. Reactants and products are each at their lowest found, and apart, from runs that aren't among those timed here. Atoms count as bonded within 1.22 times the sum of their covalent radii plus 0.1 Å, and hollows of different stacking aren't told apart.", "search": "The learned potential PET-MAD began 32 scans, and refined the lowest, which it also tried at 24 other places. Another learned potential climbed from 32 copies of the lowest tops. DFT tried 2 of the lowest paths, and a lower one may exist. Moves between sites and conformers are taken to be faster than the step. One calculator jumped between all these structures, which is the likely cause of any warning on its trajectory's energy.", "known_errors": ["Against 15 barriers of small molecules on Ru, Rh, Ir and NiAl, derived from measurements (three are those of functionals that match molecular beams, one of them RPBE), the mean absolute error was 0.41 eV (46% of the mean size) in rev-vdW-DF2, 0.50 (55%) in r²SCAN+rVV10, 0.35 (39%) in optB88-vdW and 0.16 (18%) in RPBE. On average rev-vdW-DF2 put the 7 from the gas 0.56 eV (77%) too low, the 5 splittings on the surface 0.29 eV (31%) too low and the 3 recombinations 0.28 eV (22%) too high. In rev-vdW-DF2, 29 differences between them of over 0.2 eV (0.87 on average) were 58% off, and 86% had the right sign. So rev-vdW-DF2 missed our pass mark (0.2 eV and 25%, with differences under 50% off and 85% right in sign). RPBE met it. Trends between faces are barely tested. No measured case had a halogen, a precursor or a large ligand, or was on Mo or a silicide.", "In all 26 whole reactions that were checked against tabulated enthalpies (of metal halides, carbonyls and RuO₄), all four methods put the way from the gaseous precursor to the film too far uphill, by a mean 1.6 to 1.9 eV a molecule (47% to 57% of the mean size). Their spread doesn't show this error, and how it's shared among the steps is unknown.", "A random 162 steps were searched again on PET-MAD alone, about three times as hard and from another seed. In rev-vdW-DF2 its top was over 0.1 eV lower (about 14% of a typical barrier) in 24, and that much higher in 11. Only 10 of the lower ones were converged saddles that lead to the products, and those were at most 0.5 eV lower.", "As a test of the program alone, VASP made r²SCAN+rVV10 single points on the same structures for 1099 steps of smaller fragments without spin. Its barriers differed from our DFT code's by a mean 0.004 eV (0.6% of their mean size), and by at most 0.03."], "outcome": "The top is a saddle that was converged on DFT's forces, with a negative curvature along its mode. DFT relaxations from its two sides gave the structures before and after it. Those could stop at 0.05 eV/Å, so either may be a shelf and no true minimum. It's the highest point of a path of several stages, not all of which DFT followed.", "top_above_the_reactants_eV": {"rev-vdW-DF2": 1.42, "r²SCAN+rVV10": 1.59, "optB88-vdW": 1.44, "RPBE": 1.81, "range": "0.39 eV, 25% of their mean size (0.17 eV without RPBE)"}, "reaction_energy_eV": {"rev-vdW-DF2": 1.34, "r²SCAN+rVV10": 1.48, "optB88-vdW": 1.34, "RPBE": 1.63, "range": "0.29 eV, 20% of their mean size (0.14 eV without RPBE)", "signs": "agree"}, "rates": {"about": "By transition-state theory, at kT/h over the highest in free energy of the top and the two sides, with no tunnelling, diffusion or count of equivalent paths. Where two fragments meet, a constant is per site, and is to be multiplied by both coverages. The adsorbate's atoms vibrate harmonically on a rigid slab, with imaginary modes and those under 50 cm⁻¹ raised to that, which understates the entropy of what is loosely bound.", "°C": [200, 300, 400], "forward": {"rev-vdW-DF2_zero_point_change_to_the_top_eV": -0.1, "rev-vdW-DF2_prefactor_over_the_top_at_300_°C_per_s": "3.9e+12", "log10_rate_constant_per_s": {"rev-vdW-DF2": [-1.6, 0.9, 2.7], "r²SCAN+rVV10": [-3.4, -0.6, 1.4], "optB88-vdW": [-1.7, 0.8, 2.6], "RPBE": [-5.7, -2.5, -0.2], "range": [4.1, 3.4, 2.9], "range_without_RPBE": [1.8, 1.5, 1.3]}}, "backward": {"rev-vdW-DF2_zero_point_change_to_the_top_eV": -0.02, "rev-vdW-DF2_prefactor_over_the_top_at_300_°C_per_s": "2.3e+12", "log10_rate_constant_per_s": {"rev-vdW-DF2": [11.6, 11.8, 11.9], "r²SCAN+rVV10": [11.3, 11.5, 11.7], "optB88-vdW": [11.5, 11.6, 11.7], "RPBE": [10.6, 11.0, 11.2], "range": [1.0, 0.8, 0.7], "range_without_RPBE": [0.3, 0.3, 0.2]}}}, "in_rev-vdW-DF2": {"apart": {"Mo(cyclo[CCHCHCHCHCH])*": "Mo to 2 Mo and 2 Si; C to 1 Mo", "Mo*": "Mo to 2 Mo and 2 Si", "cyclo[CCHCHCHCHCH]*": "C to 1 Mo and 1 Si (×2); C to 1 Mo; H to 1 Mo"}, "along_the_path": {"before": {"eV_against_the_top_on_the_structures_mesh": -0.25, "parting_Mo1–C7_Å": 2.29, "bonded": "Mo to 1 Mo and 2 Si; C to 1 Mo and 1 Si (×2); C to 1 Mo (×2)"}, "top": {"eV_against_the_top_on_the_structures_mesh": 0.0, "parting_Mo1–C7_Å": 3.11, "bonded": "Mo to 1 Mo and 3 Si; C to 1 Mo and 1 Si (×2); C to 1 Mo"}, "after": {"eV_against_the_top_on_the_structures_mesh": -0.1, "parting_Mo1–C7_Å": 3.96, "bonded": "Mo to 2 Mo and 2 Si; C to 1 Mo and 1 Si (×2); C to 1 Mo; H to 1 Mo"}}, "at_the_top": {"bonds_to_the_slab_Å": {"Mo1–Mo(s)": [2.32], "Mo1–Si(s)": [2.35, 2.67, 2.79], "C2–Si(s)": [1.86], "C2–Mo(s)": [2.41], "C3–Mo(s)": [2.32], "C11–Si(s)": [2.05], "C11–Mo(s)": [2.64]}, "own_bonds_Å": {"C2–C3": 1.43, "C3–C5": 1.42, "C5–C7": 1.44, "C7–C9": 1.39, "C2–C11": 1.49, "C9–C11": 1.45, "C11–H12": 1.14}, "bader_charge_e": -1.5, "bader_charges_e": {"Mo1": 0.03, "C2": -0.82, "C3": -0.14, "C5": -0.07, "C7": -0.08, "C9": -0.05, "C11": -0.47}, "work_function_eV": {"clean": 4.45, "with_it": 3.92}, "d_band_centre_of_the_bonded_atoms_when_clean_eV": -0.11, "largest_move_of_a_slab_atom_Å": 0.34, "wavenumbers_cm-1": "45i 69 117 155 195 233 244 277 337 403 483 562 583 628 669 748 813 846 864 930 951 981 1041 1106 1122 1173 1251 1341 1359 1393 1472 2491 2994 3050 3079 3082", "structure_Å": "Mo1 0.00 0.00 1.67; C2 -5.24 0.33 1.54; C3 -4.96 1.56 2.21; H4 -5.74 2.29 2.46; C5 -3.63 1.75 2.67; H6 -3.35 2.71 3.10; C7 -2.78 0.61 2.93; H8 -1.91 0.76 3.59; C9 -3.17 -0.67 2.58; H10 -2.60 -1.55 2.90; C11 -4.35 -0.85 1.76; H12 -4.90 -1.83 1.97; Si(s) 0.81 1.25 -0.14; Si(s) -1.78 1.45 0.09; Si(s) 1.61 -1.58 0.26; Mo(s) -1.00 -1.06 -0.13; Si(s) -6.34 -0.03 0.09; Mo(s) -4.39 1.96 -0.01; Si(s) -3.50 -0.57 -0.08; Mo(s) -5.26 -2.51 -0.08"}}, "run_times": ["a search for a fragment's poses with the learned potential PET-MAD (96 atoms): 837 s on 16 vCPUs (Intel Xeon).", "a search for a step's saddles with the learned potential PET-MAD (96 atoms): 3,189 s on 16 vCPUs (AMD EPYC).", "rev-vdW-DF2 search for a saddle and its ends in our DFT code, with the learned potential PET-MAD choosing the steps, 2 runs (96 atoms): 794 to 855 s each on 16 vCPUs (AMD EPYC, Intel Xeon).", "rev-vdW-DF2 relaxation of a slab in our DFT code (84 atoms): 23 s on 16 vCPUs (AMD EPYC).", "rev-vdW-DF2 single point on a slab in our DFT code, with a search for lower electronic states, 3 runs (84 to 96 atoms): 55 to 550 s each on 16 vCPUs (AMD EPYC, Intel Xeon).", "r²SCAN+rVV10 single point on a slab in our DFT code, with a search for lower electronic states, 2 runs (84 to 96 atoms): 185 to 192 s each on 16 vCPUs (Intel Xeon).", "optB88-vdW single point on a slab in our DFT code, with a search for lower electronic states, 2 runs (84 to 96 atoms): 57 to 87 s each on 16 vCPUs (Intel Xeon).", "RPBE single point on a slab in our DFT code, with a search for lower electronic states, 2 runs (84 to 96 atoms): 76 to 84 s each on 16 vCPUs (Intel Xeon).", "searches for saddles and their ends with a learned potential, and not DFT (96 atoms): 32 s on one shared H100.", "rev-vdW-DF2 force constants of an adsorbate by finite differences in our DFT code, 2 runs (96 atoms): 749 to 1,175 s each on 16 vCPUs (Intel Xeon)."]}